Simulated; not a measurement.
{"formula": "Sr2MgAg7", "space_group": "P-4m2", "property": "optical response and colour of a metal", "method": {"name": "r²SCAN", "program": "dft", "known_error": "In our tests on 21 metals, its reflectance near 633 nm missed the measured one by 4 percentage points in the median, but by 19 to 28 in copper, TiN and AuAl₂, and in an earlier test by 38 in VN."}, "notes": ["The spectrum is that of independent particles, without local fields or spin–orbit coupling. The free electrons' damping isn't calculated, but taken as 0.1 eV. The transitions between bands are smeared by 0.1 eV, and their lifetimes, which would smooth peaks and dips, are left out.", "A reflectance is a flat surface's at normal incidence, and the colour is that of its mirror reflection in daylight. They and ε are means over polarisations. The film is free-standing and has that mean ε, and the sunlight is AM1.5G. The sphere is far smaller than the wavelength, and a value for a range is a mean over photon energy.", "r²SCAN puts the filled d bands of Ag too high, so any transitions from them begin too low, in a true metal by some tenths of an eV.", "The lowest plasmon is taken as the first energy at which ε₁ rises through zero with an ε₂ under 2, or under 5 if that zero is sharp. The strongest peak of energy loss can lie far higher."], "structure": {"cell": {"a": 4.299, "c": 12.648}, "sites": [["Sr", "2g", 0, 0.5, 0.259], ["Mg", "1a", 0, 0, 0], ["Ag", "1b", 0.5, 0.5, 0], ["Ag", "1c", 0.5, 0.5, 0.5], ["Ag", "1d", 0, 0, 0.5], ["Ag", "2g", 0, 0.5, 0.6403], ["Ag", "2g", 0, 0.5, 0.8564]], "relaxed_in": "r²SCAN", "starting_structure": "a calculated one from the Alexandria database"}, "values": {"unscreened_plasma_energy_of_free_electrons_eV": 5.06, "least_unscreened_plasma_energy_over_polarisations_eV": 4.85, "polarisation_of_plasmon_and_onset": "along c", "lowest_plasmon_eV": 3.73, "interband_onset_eV": null, "width_of_clear_window_above_plasmon_eV": 0.0, "reflectance_percent": {"450 nm": 72, "550 nm": 78, "633 nm": 78, "650 nm": 79}, "permittivity_at_633_nm": {"ε1": -14, "ε2": 8.2}, "interband_ε2": {"0.5 eV": 77, "0.75 eV": 50, "1 eV": 30, "1.25 eV": 16, "1.5 eV": 15, "2 eV": 7.7, "3 eV": 2.9, "5 eV": 3.5}, "plasmonic_quality_−ε1/ε2_at_633_nm": 1.7, "colour_CIELAB": {"L*": 90, "a*": -2, "b*": 4, "C*": 5}, "sunlight_absorbed_by_an_opaque_piece_percent": 22, "daylight_through_a_10_nm_film_percent": 44, "width_of_hyperbolic_range_eV": 0.0, "absorption_of_a_small_sphere_in_water_um2_per_um3": {"400 to 700 nm": 39, "700 to 1350 nm": 3.7}, "mean_interband_ε2_from_800_to_2500_nm": 35}, "ground_state": {"method": "r²SCAN", "program": "dft", "energy_above_hull_meV_per_atom": 66, "magnetic_order": "none"}, "notes_on_the_results": {"notes": ["The free electrons' plasma energy is 5.06 eV (4.8 across c and 5.5 along c). The plasmon is given for light polarised along c, where the crystal conducts best. With the transitions between bands, the lowest plasmon lies at 3.73 eV, where that polarisation's ε₁ rises through zero and ε₂, with the free electrons' part, is 1.7. By axis, the lowest plasmons are: 7.78 eV (a zero at 4.68 eV is too damped) across c and 3.73 eV along c.", "Up to 8 eV, the mean ε₂ of the transitions between bands has a local peak of 3.6 at 4.9 eV. For light polarised along c, the ε₂ of the transitions between bands is already over 1 at 0.3 eV, the lowest energy that is looked at, so no onset is given. It is over 1 at the plasmon, so no clear window, in which it would stay under 1, opens there.", "At 633 nm, by axis, ε is −13 + 9.6i across c and −16 + 5.5i along c. Depending on the polarisation, it reflects 75% across c and 85% along c, a contrast of 11 points by the unrounded values.", "Between 0.5 and 5 eV, a small sphere of it in water absorbs with its most prominent peak at 3.22 eV, where its cross-section for each volume is 151 μm² per μm³ and ε is −3.0 + 1.4i for the polarisation that absorbs most. The sphere's plasmon needs ε₁ near −3.5 and a small ε₂.", "From 3.74 eV to 4.67 eV, ε₁ is negative for one polarisation and positive for another, and that is the widest of several such stretches. But to count as hyperbolic it has to be larger in size than ε₂ in both, and no such range is 0.05 eV wide. Within that stretch it comes nearest at 4.25 eV, where ε is −0.57 + 3.1i across c and 0.52 + 2.8i along c."]}, "run_times": {"this_property": ["r²SCAN single point with independent-particle optics (10 atoms, 256 k-points, 128-point k-mesh for the optics, 162 bands, k·p interpolation between the k-points): 90 s on 4 vCPUs (AMD EPYC)."]}}